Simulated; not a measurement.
{"formula": "InSnSe2", "space_group": "I4mm", "property": "Mössbauer parameters", "of": {"nucleus": "119Sn"}, "method": {"name": "r²SCAN+rVV10", "program": "dft", "known_error": "In our tests its isomer shifts missed 27 measured ones by 0.12 mm/s on average, and its splittings were typically a quarter off, and too large for tin(II)."}, "notes": ["The parameters are for atoms at rest. Velocities are for the γ ray of 23.87 keV. The splitting has the sign of eQVzz, for the excited level's tabulated quadrupole moment Q of −132 mb (Stone, IAEA, INDC(NDS)-0833, 2021).", "The isomer shift is against CaSnO₃ or SnO₂, from the density at the nucleus by a straight line that is fitted to the measured shifts of 27 sites. How well it ranks similar crystals hasn't been tested.", "Spin–orbit coupling is left out, which can move the gradients at and beside In and Sn. In our tests it moved some heavy elements' by next to nothing, and Bi's in Bi₂Se₃ by over half."], "structure": {"cell": {"a": 4.103, "c": 12.224}, "sites": [["In", "2a", 0, 0, 0], ["Sn", "2a", 0, 0, 0.2518], ["Se", "2a", 0, 0, 0.4815], ["Se", "2a", 0, 0, 0.7721]], "relaxed_in": "r²SCAN+rVV10", "starting_structure": "a calculated one from the Alexandria database"}, "values": {"sites": {"Sn": {"isomer_shift_mm_per_s": 3.05, "quadrupole_splitting_mm_per_s": 1.17, "Vzz_1e21_V_per_m2": -14.1, "asymmetry": 0, "Vzz_axis": "along c (along its bonds to In and Se)"}}}, "ground_state": {"method": "r²SCAN+rVV10", "program": "dft", "energy_above_hull_meV_per_atom": 86, "magnetic_order": "none"}, "notes_on_the_results": {"notes": ["By Löwdin's projections, Sn's valence shell holds 1.67 s and 1.92 p electrons, of which the p orbital along the axis of Vzz holds 0.75 electrons, and the two across it 0.59 each on average. These counts move charge from anions to cations, so they compare only between sites with like neighbours, and to about 0.03 electron. In our tests an imbalance of under 0.2 electron followed the gradient poorly. In a few test crystals an s electron was worth about +3.6 mm/s of shift, and a p electron −0.4."]}, "run_times": {"this_property": ["r²SCAN+rVV10 single point with electric field gradients, 2 runs (4 atoms): 19 s (4,000 k-points) and 25 s (9,600 k-points) on 16 vCPUs (Intel Xeon).", "r²SCAN+rVV10 single point (4 atoms, 2,048 k-points): 49 s on 4 vCPUs (Intel Xeon).", "Together these used 15 vCPU-minutes."]}}